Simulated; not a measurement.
{"formula": "Ba5SrAg2", "space_group": "Immm", "property": "electric field gradients and quadrupole couplings", "method": {"name": "r²SCAN", "program": "dft", "known_error": "These runs use the DFT code's usual PAW data, as the ground state did."}, "notes": ["The gradients are for atoms at rest. Vzz is the tensor's principal value of largest size. A coupling is the size of eQVzz/h, for the isotope's tabulated quadrupole moment Q (Stone, IAEA, INDC(NDS)-0833, 2021). A site's number counts its element's sites in the structure's order.", "The gradients are those of the magnetic state, whose order, uneven filling of the orbitals or slight distortion can give a site a gradient or an asymmetry that the structure's symmetry forbids. Where it makes a site's atoms differ, the largest is given. An NQR line leaves out the hyperfine field of that order, which would split it.", "The remaining notes are on the crystal's structure and ground state.", "r²SCAN can give a metal moments that are too large, or that the real one lacks, and can choose the wrong order."], "caution": "Some of these results are doubtful; see the notes after them.", "values": {"sites": {"Ba1": {"Vzz_1e21_V_per_m2": -3.86, "asymmetry": 0.13, "Vzz_axis": "along c (towards a neighbouring Ag)", "isotope": "137Ba", "quadrupole_coupling_size_MHz": 22.0, "highest_NQR_line_MHz": 11.0}, "Ba2": {"Vzz_1e21_V_per_m2": -3.17, "asymmetry": 0.89, "Vzz_axis": "along a", "isotope": "137Ba", "quadrupole_coupling_size_MHz": 18.1, "highest_NQR_line_MHz": 10.2}, "Sr": {"Vzz_1e21_V_per_m2": 3.06, "asymmetry": 0.48, "isotope": "87Sr", "quadrupole_coupling_size_MHz": 22.6, "highest_NQR_line_MHz": 3.7}, "Ag": {"Vzz_1e21_V_per_m2": 1.33, "asymmetry": 0.07}}}, "structure": {"cell": {"a": 5.036, "b": 8.958, "c": 18.247}, "sites": [["Ba", "2a", 0, 0, 0], ["Ba", "8l", 0, 0.2487, 0.3417], ["Sr", "2d", 0.5, 0, 0.5], ["Ag", "4i", 0, 0, 0.1923]], "relaxed_in": "r²SCAN", "starting_structure": "a calculated one from the Alexandria database"}, "ground_state": {"method": "r²SCAN", "program": "dft", "energy_above_hull_meV_per_atom": null, "magnetic_order": "ferromagnetic", "kind_of_order_is_decided_in_this_method": false}, "notes_on_the_results": {"notes": ["At Sr and Ag, a coarser mesh of k-points may change the gradient by up to a quarter, or by 0.04 × 10²¹ V/m² where it is small.", "Where the asymmetry is near 1, Vzz's sign and axis say little.", "The remaining notes are on the crystal's structure and ground state.", "The magnetic order is undecided, since no order with opposed spins was tried.", "We don't give the energy above the hull, which is in doubt."]}, "run_times": {"this_property": ["r²SCAN single point with electric field gradients (8 atoms, 1,024 k-points, spin-polarised): 4.3 min on 16 vCPUs (Intel Xeon).", "r²SCAN single point with electric field gradients on a coarser k-mesh as a check (8 atoms, 480 k-points, spin-polarised): 1.9 min on 16 vCPUs (Intel Xeon).", "Together these used 1.7 vCPU-hours."]}}